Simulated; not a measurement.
{"formula": "K2CuPdF6", "space_group": "I4/mmm", "property": "relaxed structure and formation energy", "method": {"name": "r²SCAN+U (U = 3 eV on Cu)", "program": "dft", "known_error": "On oxides, oxysalts and halides of mono- and divalent Cu in our tests, each left out of the fit of its elements' energies, it missed measured formation enthalpies by 0.02 eV per atom on average. Its competing phases and elements may have used any of our builds. Put on one zero, their energies agreed within 0.13 meV per atom in nine of ten, but about one magnetic run in fifty ended in another state."}, "notes": ["A learned potential took the relaxation's first steps, and DFT finished it. No distortion of lower symmetry was looked for, except any that an order of spins or orbitals brings, so the crystal may be unstable against one.", "The hull is built from a list of measured and predicted phases of these elements, in the same method. Most of those were relaxed by a learned potential and then loosely by DFT, which in a few left the potential's cell as it was.", "The energies of the metals with a U, and of O₂, F₂ and Cl₂, each have a shift that is fitted to measured formation enthalpies.", "A label such as F1 counts that element's sites, in the structure's order.", "The formation energy is relative to bcc K, Cu's fitted energy, fcc Pd (ferromagnetic in r²SCAN, unlike the real metal; the moments lower that metal by about 10 meV per Pd atom) and F₂'s fitted energy.", "Our list of phases has no other structure of this formula, so none was compared.", "Its gap is called direct or indirect in the zone of the magnetic cell, which is twice as large as the crystal's primitive cell and folds its bands.", "r²SCAN+U can choose the wrong magnetic order, or give one to a crystal that really has none.", "Where Cu is beyond divalent, the gap and the moments can be false: r²SCAN with a U gave both to LaCuO₃, whose films are paramagnetic metals (Wang et al., arXiv:2504.07369, 2025).", "With a U, an order of the d orbitals can distort a crystal far more than it really does."], "caution": "Some of these results are doubtful; see the notes after them.", "structure": {"cell": {"a": 5.76, "c": 8.658}, "sites": [["K", "4d", 0, 0.5, 0.25], ["Cu", "2a", 0, 0, 0], ["Pd", "2b", 0, 0, 0.5], ["F", "4e", 0, 0, 0.2545], ["F", "8h", 0.2357, 0.2357, 0]], "relaxed_in": "r²SCAN+U (U = 3 eV on Cu)", "before_relaxation": {"source": "a calculated one from the Open Quantum Materials Database", "space_group": "Fm-3m", "cell": {"a": 8.176}, "sites": [["K", "8c", 0.25, 0.25, 0.25], ["Cu", "4a", 0, 0, 0], ["Pd", "4b", 0.5, 0.5, 0.5], ["F", "24e", 0.243, 0, 0]]}}, "values": {"formation_energy_eV_per_atom": -2.263, "energy_above_hull_meV_per_atom": 12, "band_gap_eV": 1.5, "gap_is_direct": false, "least_direct_gap_eV": 1.78, "density_g_per_cm3": 4.19, "volume_Å3_per_atom": 14.36, "magnetic_order": "antiferromagnetic", "kind_of_order_is_decided_in_this_method": true, "net_moment_μB_per_formula_unit": 0.0, "dimensions_of_bonding": 3, "is_polar": false, "nearest_neighbours_Å": {"Cu–F": 1.92, "Pd–F": 2.13, "K–F": 2.88}, "neighbours": {"K": "12 F (4 at 2.88 and 8 at 2.97 Å) [KF₁₂ cuboctahedron]", "Cu": "6 F (4 at 1.92 and 2 at 2.20 Å) [CuF₆ octahedron, uneven bonds]", "Pd": "6 F (2 at 2.13 and 4 at 2.15 Å) [PdF₆ octahedron]", "F1": "1 Pd at 2.13 Å, 1 Cu at 2.20 Å (Pd–F–Cu 180°) and 4 K at 2.88 Å", "F2": "1 Cu at 1.92 Å, 1 Pd at 2.15 Å (Cu–F–Pd 180°) and 4 K at 2.97 Å"}, "shortest_distances_of_other_pairs_Å": {"K–Cu": 3.6, "K–Pd": 3.6}, "lowest_mixture_of_other_formulas": [{"formula": "KCuF3", "space_group": "I4/mcm", "share_of_atoms": 0.5, "formation_energy_eV_per_atom": -2.417, "structure_is_from": "the Materials Project"}, {"formula": "KPdF3", "space_group": "Pm-3m", "share_of_atoms": 0.5, "formation_energy_eV_per_atom": -2.133, "structure_is_from": "the Materials Project"}], "energy_above_that_mixture_meV_per_atom": 12}, "notes_on_the_results": {"notes": ["The crystal's relaxation began in space group Fm-3m with 10 atoms in the primitive cell, and didn't keep that symmetry.", "Through its 6 F, Cu shares corners with 6 Pd. Through its 6 F, Pd shares corners with 6 Cu. That count leaves out K.", "Occupations of the d shells' natural orbitals, out of 1 for each spin, with U = 3 eV on Cu: Cu, majority 1.00 × 3, 0.99, 0.98 and minority 1.00 × 3, 0.98, 0.27.", "The electrons with a U may settle in several states, and this is the lowest that a search found in this cell. The orbitals with a U have less symmetry than the starting structure, and the atoms were free to follow.", "The crystal has moments on Pd, which has no U, and in our tests on such compounds the gap in r²SCAN+U was typically a third of HSE06's."]}, "run_times": {"relaxation_and_ground_state": ["The learned potential PET-MAD, first guess at the structure, which DFT may not use (10 atoms): 17 s on 4 vCPUs (Intel Xeon).", "r²SCAN+U single point (10 atoms, 4×4×4 k-mesh, spin-polarised): 15 s on 4 vCPUs (Intel Xeon).", "r²SCAN+U search for the lowest filling of the orbitals, 3 runs (spin-polarised, light settings): from 12 s (20 atoms, 8 k-points) to 55 s (10 atoms, 16 k-points) on 4 vCPUs (Intel Xeon), summing to 1.7 min.", "r²SCAN+U single point, 20 runs: from 9 s (10 atoms, 5×5×5 k-mesh, spin-polarised, light settings) to 37 s (20 atoms, 64 k-points, spin-polarised, light settings) on 4 vCPUs (Intel Xeon), summing to 6.1 min.", "r²SCAN+U single point, 2 runs (20 atoms, spin-polarised): 6 s (64 k-points, light settings) and 11 s (150 k-points) on 16 vCPUs.", "r²SCAN+U relaxation, 2 runs (10 atoms, 5×5×5 k-mesh, spin-polarised): 24 s (6 steps) and 43 s (8 steps) on 4 vCPUs (Intel Xeon).", "r²SCAN+U single point with band energies, 3 runs (20 atoms, 150 k-points, spin-polarised): from 13 s (bands at 66 k-points) to 15 s (bands at 12 k-points) on 16 vCPUs, summing to 42 s.", "Together these used 53 vCPU-minutes."]}}